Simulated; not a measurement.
{"material": "amorphous Si₀.₇Ga₀.₃O₁.₈₅ on GaN", "family": "amorphous insulators on GaN and silicon carbide", "design": {"channel": "GaN", "host": "Si", "guest": "Ga", "share": 0.3, "nitrogen": 0}, "what": "one cell of amorphous Si₀.₇Ga₀.₃O₁.₈₅", "formula": "Ga12O74Si28", "method": "Quenched from the melt with the learned potential PET-MAD, which also gave the vibrations, and relaxed with its cell in r²SCAN (our DFT code). The gap with vibrations is from one snapshot, so its difference from the gap at rest is noisy. A gap is at Γ. It passes over one filled level for every 20 anions, and up to as many empty ones that are spread over fewer than ten atoms. The optical permittivity is from r²SCAN in VASP.", "check_against_measurements": {"summary": "Barriers for holes were compared with 18 photoemission values from three groups, mostly of simple oxides on GaN. A change of insulator within one group's values was 0.63 eV off, against 1.03 eV for predicting no change, but among the metal oxides alone it was hardly better than predicting no change. Barriers for electrons failed the same check (1.6 eV off, no better than no change), and oxynitrides, the interface's own dipole and the other properties are unchecked.", "properties": {"barrier for holes": {"bar": "missed, with an error in a change of 0.63 eV, where 0.5 was allowed and predicting no change gives 1.03", "least_change_taken_as_resolved": "0.65 eV"}}, "failed": {"barrier for electrons": "an error in a change of 1.63 eV, against a bar of 0.50 and 1.60 for predicting no change"}}, "known_limit": "Against 12 measured cases on GaN and SiC, ten of this method's conduction edges were within about 0.8 eV, as often high as low. MgO's was about 3 eV too low, and that of an oxide of Al and Ti 1.5 eV too high. So a change in the barrier for electrons between insulators was no better than predicting none.", "caveats": ["By our own rule, a cell is partly crystallised if its cations' strongest Bragg peak is over half a perfect crystal's. Glassy ones have 0.15 to 0.4 of it, and some lie between.", "The hybrid's gaps of these glasses can miss those of real films by about 2 eV either way. Silica's is 9.9 eV against a measured 8.9 (Afanas'ev and Stesmans, 2000), and MgO's barriers on GaN are 2.3 eV for holes and 0.1 for electrons, against a measured 1.2 and 2.8 (Supardan and colleagues, 2019)."], "quench_ps": 14.1, "partly_crystallised": false, "density_g_cm3": 2.865, "optical_permittivity_zz": 2.361, "gap_ev": {"r2scan": 4.3, "hse06": 5.49, "dielectric_dependent_pbe0": 8.087, "dielectric_dependent_pbe0_with_vibrations": 7.783}, "cations": {"Ga": {"anions_around": 4.167, "median_bond_angstrom": 1.854}, "Si": {"anions_around": 4.0, "median_bond_angstrom": 1.619}}, "largest_force_left_ev_angstrom": 0.013, "structure_from_learned_potential": {"lattice_angstrom": [[11.769, 0.0, 0.0], [0.0, 11.769, 0.0], [0.0, 0.0, 11.769]], "sites_fractional": [["O", 0.6363, 0.8922, 0.6091], ["O", 0.7352, 0.0609, 0.5089], ["O", 0.3347, 0.4302, 0.8142], ["Si", 0.72, 0.9229, 0.5048], ["Ga", 0.088, 0.0856, 0.8851], ["O", 0.6382, 0.4974, 0.6506], ["O", 0.527, 0.2165, 0.1704], ["Si", 0.0592, 0.6347, 0.9091], ["Si", 0.1711, 0.8557, 0.8867], ["O", 0.0299, 0.5665, 0.2623], ["Ga", 0.901, 0.3659, 0.0568], ["O", 0.0603, 0.7707, 0.9063], ["O", 0.7673, 0.5357, 0.869], ["Ga", 0.168, 0.5741, 0.3169], ["Si", 0.9968, 0.2183, 0.213], ["Ga", 0.161, 0.4377, 0.5123], ["Si", 0.8426, 0.0055, 0.8049], ["O", 0.0286, 0.7512, 0.5976], ["Si", 0.6613, 0.4873, 0.3621], ["O", 0.3436, 0.5342, 0.0134], ["O", 0.637, 0.3818, 0.2765], ["O", 0.4561, 0.833, 0.7231], ["Si", 0.5265, 0.3497, 0.2025], ["Si", 0.1575, 0.3057, 0.0503], ["O", 0.8601, 0.4857, 0.1394], ["O", 0.6616, 0.0865, 0.0449], ["O", 0.2287, 0.0219, 0.5549], ["Ga", 0.7606, 0.7921, 0.8381], ["O", 0.7662, 0.4599, 0.4441], ["Si", 0.3609, 0.3982, 0.6829], ["O", 0.5069, 0.9972, 0.2024], ["O", 0.0186, 0.3883, 0.5014], ["O", 0.5067, 0.6401, 0.1174], ["O", 0.1832, 0.5931, 0.8648], ["O", 0.4196, 0.5088, 0.6245], ["Si", 0.2871, 0.3288, 0.2786], ["Si", 0.2198, 0.0919, 0.2522], ["O", 0.5503, 0.5076, 0.4423], ["O", 0.2932, 0.6194, 0.2512], ["O", 0.4001, 0.9303, 0.4383], ["O", 0.5322, 0.567, 0.9038], ["O", 0.4508, 0.2929, 0.6806], ["O", 0.9584, 0.2454, 0.3395], ["Si", 0.8799, 0.4734, 0.8238], ["O", 0.0682, 0.1689, 0.5222], ["O", 0.5256, 0.4221, 0.0859], ["O", 0.9303, 0.0521, 0.8944], ["O", 0.8536, 0.2481, 0.5368], ["O", 0.8407, 0.8568, 0.5242], ["O", 0.8215, 0.7562, 0.9682], ["Si", 0.6049, 0.6937, 0.2086], ["Si", 0.7671, 0.1581, 0.5973], ["O", 0.2901, 0.787, 0.9061], ["O", 0.613, 0.3406, 0.8314], ["Si", 0.5992, 0.1018, 0.1722], ["O", 0.2512, 0.6853, 0.6505], ["O", 0.6678, 0.2526, 0.63], ["O", 0.6844, 0.7813, 0.143], ["O", 0.5431, 0.6893, 0.5703], ["Ga", 0.3121, 0.7896, 0.7495], ["Si", 0.569, 0.2524, 0.7391], ["O", 0.2571, 0.3198, 0.1441], ["Ga", 0.7645, 0.4095, 0.5888], ["O", 0.2115, 0.4179, 0.3543], ["O", 0.8593, 0.9254, 0.1173], ["O", 0.3441, 0.857, 0.1302], ["O", 0.0316, 0.5904, 0.0373], ["O", 0.0907, 0.1206, 0.2099], ["O", 0.1512, 0.596, 0.4778], ["O", 0.2045, 0.8131, 0.4691], ["O", 0.2118, 0.9828, 0.3323], ["O", 0.7101, 0.0939, 0.2487], ["Si", 0.9802, 0.2615, 0.4765], ["Si", 0.536, 0.5529, 0.5706], ["Si", 0.9539, 0.5883, 0.1523], ["Si", 0.3954, 0.9782, 0.1027], ["O", 0.13, 0.1935, 0.9865], ["O", 0.866, 0.4206, 0.6984], ["Ga", 0.5164, 0.9028, 0.3463], ["Si", 0.1593, 0.7157, 0.5568], ["O", 0.248, 0.3695, 0.6135], ["Ga", 0.5876, 0.0398, 0.9099], ["O", 0.5045, 0.76, 0.2801], ["Ga", 0.6328, 0.4932, 0.8164], ["O", 0.7213, 0.9551, 0.8601], ["O", 0.914, 0.3675, 0.9086], ["O", 0.8156, 0.1008, 0.7107], ["Ga", 0.3734, 0.7227, 0.1863], ["Si", 0.5686, 0.7866, 0.6662], ["O", 0.169, 0.4066, 0.9627], ["Si", 0.2607, 0.4929, 0.9105], ["O", 0.0112, 0.9778, 0.599], ["O", 0.304, 0.072, 0.1449], ["O", 0.183, 0.8858, 0.7506], ["O", 0.6716, 0.6003, 0.281], ["O", 0.9727, 0.5758, 0.8205], ["O", 0.8925, 0.7099, 0.1711], ["O", 0.8788, 0.877, 0.743], ["Si", 0.2637, 0.9373, 0.4525], ["O", 0.6621, 0.8916, 0.3862], ["O", 0.4577, 0.9994, 0.9842], ["O", 0.119, 0.123, 0.7377], ["Si", 0.9465, 0.8603, 0.6133], ["Si", 0.48, 0.5357, 0.023], ["Ga", 0.8059, 0.0644, 0.1254], ["O", 0.044, 0.3309, 0.1383], ["O", 0.1524, 0.9681, 0.9598], ["O", 0.5638, 0.1256, 0.7873], ["Si", 0.8171, 0.7972, 0.0981], ["O", 0.266, 0.2008, 0.3258], ["O", 0.6567, 0.7256, 0.7545], ["O", 0.8879, 0.2002, 0.126], ["O", 0.4172, 0.3702, 0.2827], ["Si", 0.1128, 0.0715, 0.6132]]}, "structure_after_r2scan": {"lattice_angstrom": [[11.85, 0.12, 0.165], [0.12, 11.924, -0.048], [0.165, -0.048, 11.519]], "sites_fractional": [["O", 0.6266, 0.8957, 0.6097], ["O", 0.7359, 0.061, 0.516], ["O", 0.339, 0.4261, 0.8162], ["Si", 0.7171, 0.9258, 0.5078], ["Ga", 0.0747, 0.0844, 0.8961], ["O", 0.6427, 0.5004, 0.6528], ["O", 0.5356, 0.2137, 0.1727], ["Si", 0.0565, 0.626, 0.9034], ["Si", 0.1511, 0.8524, 0.89], ["O", 0.0264, 0.5682, 0.2637], ["Ga", 0.9066, 0.3608, 0.0594], ["O", 0.0488, 0.7601, 0.8957], ["O", 0.7707, 0.5216, 0.8788], ["Ga", 0.1638, 0.5766, 0.314], ["Si", 0.0015, 0.2148, 0.2107], ["Ga", 0.1597, 0.4436, 0.5117], ["Si", 0.8368, 0.0133, 0.8107], ["O", 0.0281, 0.758, 0.5977], ["Si", 0.6637, 0.4839, 0.359], ["O", 0.3424, 0.5329, 0.0168], ["O", 0.6368, 0.3795, 0.2745], ["O", 0.451, 0.8281, 0.7302], ["Si", 0.5274, 0.3455, 0.2035], ["Si", 0.1637, 0.3021, 0.0481], ["O", 0.8622, 0.4801, 0.1437], ["O", 0.6654, 0.0922, 0.031], ["O", 0.2281, 0.0203, 0.5633], ["Ga", 0.7584, 0.8011, 0.8355], ["O", 0.7692, 0.455, 0.4382], ["Si", 0.3653, 0.4048, 0.6795], ["O", 0.5198, 0.9996, 0.2004], ["O", 0.0215, 0.3884, 0.5061], ["O", 0.5042, 0.6354, 0.1227], ["O", 0.1852, 0.5896, 0.8649], ["O", 0.4242, 0.518, 0.6323], ["Si", 0.2867, 0.3278, 0.2776], ["Si", 0.2216, 0.0935, 0.2555], ["O", 0.5539, 0.5067, 0.4445], ["O", 0.2871, 0.6291, 0.2517], ["O", 0.4009, 0.9323, 0.4368], ["O", 0.5335, 0.5659, 0.9056], ["O", 0.4553, 0.2998, 0.6683], ["O", 0.9656, 0.2468, 0.34], ["Si", 0.8834, 0.4626, 0.8242], ["O", 0.0754, 0.1724, 0.5244], ["O", 0.5224, 0.4186, 0.0861], ["O", 0.9041, 0.0619, 0.9194], ["O", 0.8595, 0.2451, 0.5357], ["O", 0.836, 0.8583, 0.5306], ["O", 0.8166, 0.7513, 0.962], ["Si", 0.6033, 0.689, 0.2096], ["Si", 0.7718, 0.1608, 0.5984], ["O", 0.2723, 0.7913, 0.9149], ["O", 0.6067, 0.3399, 0.8319], ["Si", 0.6136, 0.1022, 0.1674], ["O", 0.2478, 0.6907, 0.6542], ["O", 0.6721, 0.2573, 0.6266], ["O", 0.6789, 0.7766, 0.1412], ["O", 0.548, 0.6909, 0.57], ["Ga", 0.3052, 0.7938, 0.7557], ["Si", 0.5677, 0.2568, 0.7332], ["O", 0.264, 0.3144, 0.1396], ["Ga", 0.7652, 0.4076, 0.5858], ["O", 0.2092, 0.4221, 0.3492], ["O", 0.8511, 0.9182, 0.1125], ["O", 0.3602, 0.8612, 0.1364], ["O", 0.0275, 0.5853, 0.0348], ["O", 0.0956, 0.117, 0.2061], ["O", 0.1495, 0.6005, 0.4791], ["O", 0.2085, 0.8152, 0.4694], ["O", 0.2118, 0.987, 0.3374], ["O", 0.7284, 0.0918, 0.2318], ["Si", 0.9869, 0.2632, 0.4784], ["Si", 0.5408, 0.5565, 0.5743], ["Si", 0.9494, 0.5846, 0.1533], ["Si", 0.4071, 0.9811, 0.107], ["O", 0.1421, 0.1907, 0.9805], ["O", 0.8635, 0.4114, 0.6973], ["Ga", 0.5214, 0.9041, 0.3446], ["Si", 0.1597, 0.7201, 0.5576], ["O", 0.2549, 0.3812, 0.6081], ["Ga", 0.5833, 0.0475, 0.9023], ["O", 0.506, 0.758, 0.2884], ["Ga", 0.6379, 0.4884, 0.8211], ["O", 0.7148, 0.9585, 0.8535], ["O", 0.9227, 0.3583, 0.9075], ["O", 0.8197, 0.1101, 0.7169], ["Ga", 0.3756, 0.727, 0.194], ["Si", 0.566, 0.788, 0.6683], ["O", 0.1712, 0.405, 0.9634], ["Si", 0.2623, 0.491, 0.9132], ["O", 0.0085, 0.9805, 0.5808], ["O", 0.3125, 0.0731, 0.1495], ["O", 0.1744, 0.8901, 0.7548], ["O", 0.6726, 0.5957, 0.2777], ["O", 0.9771, 0.5606, 0.8144], ["O", 0.8842, 0.7042, 0.1696], ["O", 0.8859, 0.891, 0.7476], ["Si", 0.2655, 0.9381, 0.4555], ["O", 0.6654, 0.8975, 0.3848], ["O", 0.4596, 0.001, 0.9804], ["O", 0.0906, 0.1145, 0.7433], ["Si", 0.9462, 0.8672, 0.6109], ["Si", 0.4779, 0.5329, 0.0261], ["Ga", 0.8198, 0.0632, 0.0904], ["O", 0.0507, 0.3269, 0.139], ["O", 0.113, 0.9582, 0.9696], ["O", 0.5608, 0.1299, 0.7767], ["Si", 0.8119, 0.7924, 0.0956], ["O", 0.2592, 0.2044, 0.3291], ["O", 0.6585, 0.7318, 0.7541], ["O", 0.8969, 0.2002, 0.1207], ["O", 0.4161, 0.3642, 0.2864], ["Si", 0.1065, 0.0697, 0.6129]]}, "run_times": ["r²SCAN and HSE06 on the channel's crystal in our DFT code (4 atoms): 11 s on 16 vCPUs (Intel Xeon).", "melt, quench and vibrations of the glass with PET-MAD, 6 runs (114 atoms): 1,283 to 2,801 s each on 4 vCPUs (AMD EPYC, Intel Xeon).", "r²SCAN relaxation of the glass in our DFT code, 6 runs (114 atoms): 145 to 784 s each on 16 vCPUs (AMD EPYC, Intel Xeon).", "levels of the glass in our DFT code, once with HSE06 and twice with dielectric-dependent PBE0, 6 runs (114 atoms): 273 to 791 s each on 16 vCPUs (AMD EPYC, Intel Xeon).", "melt and quench of the insulator on the channel with PET-MAD, 10 runs (291 atoms): 973 to 1,853 s each on 16 vCPUs (AMD EPYC, Intel Xeon).", "r²SCAN relaxation of the stack in our DFT code, 10 runs (381 atoms): 405 to 937 s each on 16 vCPUs (AMD EPYC, Intel Xeon)."]}